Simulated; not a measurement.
{"formula": "Cu2Sc2Ge4O13", "space_group": "P2_1/m", "property": "refractive index and optical absorption", "method": {"name": "r²SCAN by independent particles, moved to HSE06's gap, without excitons, local fields, phonons or spin–orbit coupling", "program": "dft", "known_error": "We have no test on magnets, and in our tests on 54 other crystals with direct gaps over 1.2 eV, it missed the refractive index measured below the gap by 3% on average."}, "notes": ["The onsets share the error of HSE06's gap. In our tests on nine magnetic oxides of copper, HSE06's gap was always wider than the measured one, by 1.4 eV on average.", "Coordinates of k are in the reciprocal axes of the conventional cell.", "The remaining notes are on the crystal's structure and ground state.", "r²SCAN can choose the wrong magnetic order, or give one to a crystal that really has none."], "caution": "Some of these results are doubtful; see the notes after them.", "values": {"refractive_index_at_long_wavelengths": 1.78, "electronic_permittivity": 3.16, "refractive_index_at_589_nm": 1.8, "refractive_index_at_589_nm_by_polarisation": {"along a": 1.77, "along b": 1.77, "perpendicular to the ab plane": 1.86}, "birefringence_at_long_wavelengths": 0.077, "birefringence_at_589_nm": 0.086, "abbe_number": 44, "onset_of_direct_absorption_at_1_per_μm_eV": 4.44, "onset_above_band_gap_eV": 0.01, "onset_of_direct_absorption_at_10_per_μm_eV": 4.52, "direct_absorption_at_589_nm_per_μm": 0, "efficiency_of_an_ideal_solar_cell_0.5_μm_thick_by_direct_absorption_percent": 0.0}, "structure": {"cell": {"a": 4.909, "b": 8.733, "c": 12.343, "beta": 95.83}, "sites": [["Cu", "4f", 0.0473, 0.0028, 0.1233], ["Sc", "4f", 0.0472, 0.5607, 0.3723], ["Ge", "2e", 0.3997, 0.25, 0.4856], ["Ge", "2e", 0.5048, 0.25, 0.7682], ["Ge", "2e", 0.6052, 0.25, 0.0071], ["Ge", "2e", 0.6698, 0.25, 0.2473], ["O", "2e", 0.209, 0.25, 0.6773], ["O", "2e", 0.3595, 0.25, 0.894], ["O", "2e", 0.44, 0.25, 0.1269], ["O", "2e", 0.4513, 0.25, 0.3475], ["O", "2e", 0.7111, 0.25, 0.5671], ["O", "4f", 0.1271, 0.585, 0.7495], ["O", "4f", 0.1944, 0.5848, 0.9958], ["O", "4f", 0.21, 0.0821, 0.4959], ["O", "4f", 0.2894, 0.5871, 0.2403]], "relaxed_in": "r²SCAN", "starting_structure": "a measured one from the Crystallography Open Database"}, "ground_state": {"method": "r²SCAN", "program": "dft", "energy_above_hull_meV_per_atom": 16, "magnetic_order": "antiferromagnetic"}, "notes_on_the_results": {"notes": ["Every transition is moved up by 2.44 eV, which makes the least direct gap 4.44 eV, as in HSE06. That is also its band gap, to within 0.02 eV.", "The transition across r²SCAN's least direct gap, at the zone-boundary point k = (0, 0, 0.5), is weak: its Kane energy 2|p|²/m is 0.03 eV, as a mean over polarisations. No transition at that point up to 3.0 eV higher has a mean Kane energy of 1 eV. But absorption is strong just above that gap, so the transition across the least direct gap doesn't describe the edge.", "Some polarisation reaches 1 per μm at 4.44 eV, and at 4.52 eV all of them do, a spread of 0.08 eV. The first polarisation lies nearly perpendicular to the ab plane and the last at 4° from a, 88° apart.", "Up to 11 eV, the mean ε₂, smoothed, has peaks of 0.76 at 4.6 eV, 0.41 at 4.9 eV and 3.3 at 9.4 eV.", "The shift exceeds the gap that it corrects, so the strength of the absorption near the edge is uncertain. Where that absorption is strong, the index is uncertain too, even at long wavelengths. In a magnet one shift for all transitions is crude, and those within an ion's own shell, which colour many such crystals, are missing.", "The remaining notes are on the crystal's structure and ground state.", "Without a U, the gap in r²SCAN of a compound with moments on an open d shell can be several times too narrow."]}, "run_times": {"this_property": ["HSE06 single point with band energies (42 atoms, 20 k-points, bands at 6 k-points, spin-polarised): 2.1 min on 32 vCPUs (AMD EPYC).", "r²SCAN single point with independent-particle optics, 2 runs (42 atoms, 72 k-points, spin-polarised): 3.3 min (1 k-point for the optics, 78 empty bands) and 55 min (137 empty bands) on 16 vCPUs (AMD EPYC).", "Together these used 17 vCPU-hours."]}}